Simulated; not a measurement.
{"formula": "BaCa2F7", "space_group": "C2/m", "property": "electric field gradients and quadrupole couplings", "method": {"name": "r²SCAN", "program": "dft", "known_error": "In our tests on 74 crystals, none a known magnet or with a U, 83 quadrupole couplings lay typically 10% from the measured ones, but small ones can be far off, and in four salts with nearly degenerate d orbitals Fe's Mössbauer splittings were mostly 1.6 to 3 times too large."}, "notes": ["The gradients are for atoms at rest. Vzz is the tensor's principal value of largest size. A coupling is the size of eQVzz/h, for the isotope's tabulated quadrupole moment Q (Stone, IAEA, INDC(NDS)-0833, 2021). A site's number counts its element's sites in the structure's order.", "The gradients are those of the magnetic state, whose order, uneven filling of the orbitals or slight distortion can give a site a gradient or an asymmetry that the structure's symmetry forbids. Where it makes a site's atoms differ, the largest is given. An NQR line leaves out the hyperfine field of that order, which would split it.", "The remaining notes are on the crystal's structure and ground state.", "Where the moments lie on non-metals, the gap in r²SCAN can be far narrower than a hybrid functional's.", "r²SCAN can choose the wrong magnetic order, or give one to a crystal that really has none."], "values": {"sites": {"Ba": {"Vzz_1e21_V_per_m2": 10.2, "asymmetry": 0.58, "Vzz_axis": "at 66° to its shortest bond (to F)", "isotope": "137Ba", "quadrupole_coupling_size_MHz": 58.3, "highest_NQR_line_MHz": 30.7}, "Ca": {"Vzz_1e21_V_per_m2": 1.62, "asymmetry": 0.34, "isotope": "43Ca", "quadrupole_coupling_size_MHz": 1.6, "highest_NQR_line_MHz": 0.339}, "F1": {"Vzz_1e21_V_per_m2": 24.1, "asymmetry": 0.04}, "F2": {"Vzz_1e21_V_per_m2": -0.7, "asymmetry": 0.06}, "F3": {"Vzz_1e21_V_per_m2": -0.104, "asymmetry": 0.47}, "F4": {"Vzz_1e21_V_per_m2": 11.2, "asymmetry": 0.17}}}, "structure": {"cell": {"a": 18.167, "b": 4.026, "c": 3.948, "beta": 99.65}, "sites": [["Ba", "2a", 0, 0, 0], ["Ca", "4i", 0.3252, 0, 0.3082], ["F", "2d", 0, 0.5, 0.5], ["F", "4i", 0.1099, 0, 0.6461], ["F", "4i", 0.2571, 0, 0.7551], ["F", "4i", 0.4046, 0, 0.8411]], "relaxed_in": "r²SCAN", "starting_structure": "a calculated one from the Alexandria database"}, "ground_state": {"method": "r²SCAN", "program": "dft", "energy_above_hull_meV_per_atom": 52, "magnetic_order": "ferromagnetic"}, "notes_on_the_results": {"notes": ["The remaining notes are on the crystal's structure and ground state.", "The crystal's relaxation began in space group I4/mmm with 10 atoms in the primitive cell, and didn't keep that symmetry."]}, "run_times": {"this_property": ["r²SCAN single point with electric field gradients (20 atoms, 400 k-points, spin-polarised): 60 s on 16 vCPUs (AMD EPYC)."]}}